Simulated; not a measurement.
{"formula": "Ag2InAlO4", "space_group": "P-3m1", "property": "point defect", "of": {"defect": "Al on In's site"}, "method": {"name": "r²SCAN supercell at one k-point, searched from several starting structures in PBEsol, relaxed in VASP, given its energies by single points in our DFT code, corrected for its size, and set against HSE06's band edges", "program": "VASP 6.6.1 for the supercells' structures, with our DFT code for their energies, our DFT code for the band edges and the permittivity, and pydefect 0.10.1 for the correction", "known_error": "This sort of defect wasn't checked systematically, but donors' levels deeper than 0.1 eV were 0.4 eV from measured ones on average, and anion vacancies' 0.6 eV; formation energies were 0.5 eV off for Schottky and Frenkel pairs, nearly all in halides, and a like calculation of neutral oxygen vacancies was 0.8 eV off. All those tests but the oxygen vacancies' had VASP's energies for the supercells, and not our DFT code's. The cells weren't relaxed again in our DFT code, which would usually change the energies only slightly."}, "notes": ["Charges from +2 to −2 were calculated, in a supercell of 96 atoms whose images lie 10.6 Å apart. There, at one mean-value k-point, away from Γ, VASP relaxed 15 defect structures with PBEsol, and then, with r²SCAN, the best at each charge that the defect held. A relaxation stops, often at its first step in the second functional, once it is predicted to gain under 4 meV more in the first or 8 meV in the second, and that gain is counted. One that runs out of steps may have up to 50 meV left. The size correction (after Kumagai and Oba) uses a static permittivity of 7.8 to 10.8 by axis.", "An electron that might trap itself beside it wasn't sought. Only the nearest neighbours are listed, so longer bonds may be left out.", "The remaining notes are on the crystal's structure and ground state.", "r²SCAN puts Cu's and Ag's filled d levels too high, so such a compound's gap is typically 0.8 to 1.5 eV too narrow, and can close."], "caution": "Some of these results are doubtful; see the notes after them.", "structure": {"cell": {"a": 3.071, "c": 12.557}, "sites": [["Ag", "2d", "1/3", "2/3", 0.2604], ["In", "1a", 0, 0, 0], ["Al", "1b", 0, 0, 0.5], ["O", "2d", "1/3", "2/3", 0.094], ["O", "2d", "1/3", "2/3", 0.4279]], "relaxed_in": "r²SCAN", "starting_structure": "a calculated one from the Open Quantum Materials Database"}, "values": {"host_band_gap_eV": 2.04, "stable_charges": [0], "transition_levels": [], "formation_energy_with_fermi_level_at_valence_band_top_eV": {"0": -0.64}, "formation_energy_with_fermi_level_in_mid_gap_eV": -0.64, "growth_for_these_energies": {"chemical_potentials_from_elements_at_0_K_eV": {"Al": -7.35, "In": -3.59}, "in_equilibrium_with": ["the phases into which the crystal would decompose, in its place", "elemental Ag", "solid AgAlO₂ from the Materials Project", "solid AgInO₂ from the Materials Project", "solid In₂O₃ from the Materials Project"]}}, "ground_state": {"method": "r²SCAN", "program": "our DFT code", "energy_above_hull_meV_per_atom": 96, "magnetic_order": "none"}, "notes_on_the_results": {"notes": ["Its formation energy is below zero at every Fermi level, so either the crystal takes up this defect in bulk, or a competing phase that would limit it isn't listed.", "Aligned by the mean electrostatic potential, HSE06's valence-band top lies 0.69 eV below r²SCAN's, and its conduction-band bottom 0.20 eV above r²SCAN's, whose gap is 1.15 eV with the supercell's settings. Unless it is said below, a deep level stays put while those edges move, so its depth changes by that edge's shift.", "The formation energies and levels are from single points in our DFT code with r²SCAN, at the same k-point, on the structures that VASP relaxed: the perfect cell's and the defect's at a charge of 0. The elements' energies are our DFT code's too, as the chemical potentials are. The structures, the spins and the orbitals that decide which states count are VASP's. So are r²SCAN's own gap and band edges above.", "The defect is neutral at every Fermi level, with no level in the gap.", "At a charge of 0, it has 6 O at 1.92 Å, where In had 6 O at 2.13 Å.", "By these energies the crystal can't form from O₂ at 1000 K and 1 bar (−1.10 eV for O), so, of the growths that its competing phases allow, the one that needs the least of that gas is taken, whether or not it is the best. These energies put the crystal 96 meV per atom above its competing phases of other formulas, so it is taken as level with them, which narrows the chemical potentials' range or fixes them.", "No growth is in equilibrium with so unstable a crystal. Its own atoms' chemical potentials are on average 0.10 eV higher than those that are used, and one element's may be many times that, which would shift the formation energies, but not the levels."]}, "run_times": {"this_property": ["Our DFT code, r²SCAN single point (8 atoms, 144 k-points): 8 s on 4 vCPUs (Intel Xeon).", "Our DFT code, HSE06 single point with band energies (8 atoms, 225 k-points, bands at 2 k-points): 27 s on 16 vCPUs (AMD EPYC).", "Our DFT code, r²SCAN single point with band energies (8 atoms, 225 k-points, bands at 4 k-points): 9 s on 4 vCPUs (Intel Xeon).", "Our DFT code, r²SCAN DFPT Γ-point phonons, permittivity and Born charges with their ground state (8 atoms, 225 k-points, further k-points of its own for the field's response): 31 s on 16 vCPUs (AMD EPYC).", "pydefect, finite-size charge corrections, 12 runs: 2 to 3 s each on 4 vCPUs (AMD EPYC), summing to 34 s.", "Our DFT code, r²SCAN single point, 2 runs (96 atoms, 1 k-point): 47 s to 2.5 min each on 4 vCPUs (Intel Xeon).", "Its runs, timed or not, include those on the perfect crystal, and any on an element, but not those behind its hull of competing phases."]}}